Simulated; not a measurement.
{"formula": "CaHAsO4·2H2O", "space_group": "Cc", "property": "piezoelectric response", "method": {"name": "r²SCAN+rVV10, from the Berry phases and stresses of strained cells, the Born charges and the vibrations at Γ, at 0 K, with the response to a field in r²SCAN", "program": "dft", "known_error": "In our tests of r²SCAN on three crystals like wurtzite, d₃₃ was 2 to 20% from the measured one, and a soft crystal's coefficients, or those whose electrons' and atoms' parts largely cancel, can be much further off."}, "notes": ["The H nuclei's zero-point motion is left out, and can change the response greatly where a hydrogen bond is short or a group of atoms turns easily.", "The coefficients are the independent ones of one domain, in Voigt's notation, with x along a and y in the plane of a and b. e is for a held strain, and d for a free crystal. Both change sign in the inverted crystal.", "The remaining notes are on the crystal's structure and ground state.", "The gap in r²SCAN+rVV10 is typically 20 to 30% too narrow, by our tests."], "caution": "The crystal's structure or ground state is in some doubt; see the notes after the results.", "values": {"largest_longitudinal_e_C_per_m2": 0.37, "largest_longitudinal_d_pC_per_N": 5.7, "largest_shear_d_pC_per_N": 8.3, "size_of_hydrostatic_d_pC_per_N": 2.8, "largest_longitudinal_g_mV_m_per_N": 98.2, "largest_thickness_coupling_k2_percent": 3.0, "largest_shear_thickness_coupling_k2_percent": 3.4, "largest_clamped_film_e31f_C_per_m2": 0.26, "largest_harvesting_figure_GPa": 1.1, "e_C_per_m2": {"e11": 0.09, "e12": -0.02, "e13": 0.03, "e15": 0.06, "e24": -0.01, "e26": 0.0, "e31": 0.04, "e32": -0.1, "e33": -0.32, "e35": 0.16}, "d_pC_per_N": {"d11": 1.1, "d12": -0.9, "d13": 0.9, "d15": 2.5, "d24": -0.8, "d26": -0.3, "d31": 1.2, "d32": 1.2, "d33": -4.9, "d35": 5.4}, "elastic_constants_GPa": {"C11": 97.2, "C12": 32.1, "C13": 21.4, "C22": 100, "C23": 48.3, "C33": 74.7, "C44": 16.6, "C55": 25.8, "C66": 8.8, "C15": -2.3, "C25": -2.7, "C35": -5.9, "C46": -2.1}}, "structure": {"cell": {"a": 6.506, "b": 15.32, "c": 5.922, "beta": 121.09}, "sites": [["Ca", "4a", 0, 0.1714, 0], ["H", "4a", 0.0929, 0.4337, 0.1073], ["H", "4a", 0.2487, 0.0095, 0.3468], ["H", "4a", 0.2353, 0.085, 0.5176], ["H", "4a", 0.2625, 0.4899, 0.7695], ["H", "4a", 0.2982, 0.3344, 0.9051], ["As", "4a", 0.4806, 0.1753, 0.9844], ["O", "4a", 0.0878, 0.2792, 0.3113], ["O", "4a", 0.2363, 0.374, 0.7485], ["O", "4a", 0.2505, 0.0737, 0.3628], ["O", "4a", 0.2514, 0.4466, 0.2585], ["O", "4a", 0.2633, 0.1012, 0.8289], ["O", "4a", 0.374, 0.2494, 0.109]], "relaxed_in": "r²SCAN+rVV10", "starting_structure": "a measured one from the Crystallography Open Database"}, "ground_state": {"method": "r²SCAN+rVV10", "program": "dft", "energy_above_hull_meV_per_atom": 1, "magnetic_order": "none"}, "notes_on_the_results": {"notes": ["The longitudinal e is largest in size along (x, y, z) = (−0.25, 0.00, 0.97), at −0.37 C/m². Of that, −0.07 comes from the electrons with the atoms held, and −0.30 from the atoms' shifts.", "A plate's most nearly longitudinal thickness vibration has a coupling k² of up to 3.0%, with the plate's normal along (x, y, z) = (−0.15, 0.00, 0.99). Along it, the static permittivity with the cell held is 6.2, and the stiffness against stretching is 78 GPa. A shear thickness vibration's k² is up to 3.4%, with the normal along (x, y, z) = (0.39, 0.00, 0.92). Its motion is along (x, y, z) = (0.94, 0.00, −0.33), with an e of 0.24 C/m² in size and a stiffness at zero field of 30.9 GPa. The static permittivity along that normal is 6.0.", "In a film that its substrate holds in the plane, the transverse coefficient e₃₁,f, which is the charge on its faces for a stretch in the plane, is up to 0.26 C/m² in size, with the film's normal along (x, y, z) = (0.76, 0.00, 0.65). With that normal, e₃₁,f is −0.26 C/m² for a stretch along (x, y, z) = (−0.65, 0.00, 0.76), against −0.10 for one across that. Of the −0.26, −0.04 comes from the electrons with the atoms held, and −0.22 from the atoms' shifts. The harvesting figure e₃₁,f²/ε is up to 1.1 GPa, with the normal along (x, y, z) = (0.75, 0.00, 0.66), where the film's relative permittivity is 6.7.", "In size, the largest longitudinal d is 5.7 pC/N, along (x, y, z) = (−0.25, 0.00, 0.97). The largest voltage coefficient g of a plate with electrodes on its faces, which is d over the free crystal's permittivity, both along its normal, is 98.2 mV m/N, along (x, y, z) = (−0.20, 0.00, 0.98). The largest shear coefficient of any cut is 8.3 pC/N in size, with the field along (x, y, z) = (0.35, 0.00, 0.94), and the shear in a plane that contains the field. The hydrostatic coefficient, which is the polarisation that an equal pressure on all sides gives, is 2.8 pC/N in size.", "The remaining notes are on the crystal's structure and ground state.", "Learned potentials relaxed some other structures of this formula and put them higher, and DFT didn't calculate them, so one may still be lower."]}, "run_times": {"this_property": ["r²SCAN+rVV10 finite-difference Γ-point phonons with their ground state (26 atoms, 40 k-points): 3.3 min on 16 vCPUs (AMD EPYC).", "r²SCAN DFPT permittivity and Born charges with their ground state (26 atoms, 40 k-points, further k-points of its own for the field's response): 18 s on 16 vCPUs (AMD EPYC).", "r²SCAN+rVV10 single point with Berry-phase polarisation, 9 runs (26 atoms, 5×5×5 k-mesh): 11 to 17 s each on 16 vCPUs, summing to 2.0 min.", "Together these used 90 vCPU-minutes."]}}